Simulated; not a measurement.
{"formula": "Cs2AgF4", "space_group": "Cmce", "property": "dielectric response", "method": {"name": "r²SCAN finite displacements for the vibrations and the Born charges, by forces and Berry phases, and HSE06 perturbation theory for the electronic permittivity, at 0 K, in its magnetic order", "program": "dft", "known_error": "In our tests of this method on magnetic insulators in which HSE06 gave a value, most of them with a U, the electronic permittivity was typically 5% from the measured one (12 crystals, whose mean errors reached 10%), and the static one typically 7% (15, many measured at room temperature, whose mean errors reached 21%), but no tested crystal had a moment on a 4d or 5d metal."}, "notes": ["Perturbation theory here doesn't take r²SCAN with spin, so the electronic permittivity is HSE06's, on the same structure.", "The indices and the reflectance, at normal incidence, hold well below the gap and above the vibrations, and the polarisability is by Clausius and Mossotti's relation. A single permittivity is a mean over directions, and the single index and the reflectance follow from the mean electronic permittivity. The principal indices are listed lowest first, and the birefringence is their spread.", "Tensors have x along a and y in the plane of a and b, and a Born tensor is that of the atom at its site's listed position, with a row for each direction of the field. An element's sites are numbered in the structure's order.", "The listed frequencies are harmonic, at Γ and transverse, with each degenerate set given once. Stability away from Γ wasn't calculated.", "The remaining notes are on the crystal's structure and ground state.", "r²SCAN can choose the wrong magnetic order, or give one to a crystal that really has none."], "caution": "Some of these results are doubtful; see the notes after them.", "values": {"static_permittivity": 7.04, "electronic_permittivity": 2.66, "ionic_permittivity": 4.38, "refractive_index": 1.63, "principal_refractive_indices": [1.614, 1.639, 1.639], "birefringence": 0.025, "reflectance_below_the_gap": 0.057, "electronic_polarisability_Å3_per_formula_unit": 12.6, "static_permittivity_tensor": [[5.71, 0, 0], [0, 7.7, 0], [0, 0, 7.71]], "electronic_permittivity_tensor": [[2.6, 0, 0], [0, 2.69, 0], [0, 0, 2.69]], "born_charges_e": [{"site": "Cs", "mean": 1.35, "tensor": [[1.41, 0, 0], [0, 1.32, -0.1], [0, 0.1, 1.32]]}, {"site": "Ag", "mean": 1.99, "tensor": [[2.01, 0, 0], [0, 1.98, 0.75], [0, 0.75, 1.97]]}, {"site": "F1", "mean": -1.16, "tensor": [[-1.67, 0, 0], [0, -0.91, 0.1], [0, 0.1, -0.91]]}, {"site": "F2", "mean": -1.18, "tensor": [[-0.74, 0, 0], [0, -1.4, -0.38], [0, -0.38, -1.4]]}], "infrared_active_frequencies_cm-1": [56, 65, 73, 73, 97, 112, 116, 137, 137, 173, 174, 175, 175, 211, 365, 409, 409], "permittivity_that_each_adds": [0.0, 0.01, 0.98, 0.96, 0.68, 0.01, 0.0, 0.12, 0.12, 0.09, 0.31, 0.36, 0.14, 0.08, 0.27, 0.12, 0.12], "other_optical_frequencies_cm-1": [53, 53, 53, 59, 62, 74, 85, 90, 93, 97, 105, 105, 117, 176, 177, 178, 182, 279, 289, 347, 368, 376], "highest_polar_longitudinal_frequency_cm-1": 440}, "structure": {"cell": {"a": 14.309, "b": 6.45, "c": 6.45}, "sites": [["Cs", "8d", 0.3571, 0, 0], ["Ag", "4a", 0, 0, 0], ["F", "8d", 0.1491, 0, 0], ["F", "8f", 0, 0.2307, 0.2307]], "relaxed_in": "r²SCAN", "starting_structure": "a calculated one from the Materials Project"}, "ground_state": {"method": "r²SCAN", "program": "dft", "energy_above_hull_meV_per_atom": 0, "magnetic_order": "ferromagnetic", "kind_of_order_is_decided_in_this_method": false}, "notes_on_the_results": {"notes": ["Of the 4.38 that the ions add to the mean permittivity, 0.98 comes from the vibration at 73 cm⁻¹ (kinetic energy 40% Cs, 38% Ag and 22% F), 0.96 from that at 73 cm⁻¹ (40% Cs, 38% Ag and 22% F) and 0.68 from that at 97 cm⁻¹ (40% Cs, 40% Ag and 19% F). The polar vibrations' mean frequency, weighted by what each adds and taken over inverse squares, is 95 cm⁻¹.", "The lowest optical vibration's kinetic energy is 98% Cs, and the highest one's 79% F and 21% Ag.", "Where the gap without exact exchange is narrow or closed, as it is here, HSE06's electronic permittivity can be far off.", "The structure's symmetry forbids piezoelectricity.", "For comparison, the crystal was relaxed again and calculated wholly in PBEsol, with a U of 5 eV on Ag. Its volume there is 0.9% smaller. Its gap on the k-mesh is then 1.22 eV. That gives a mean electronic permittivity of 2.98 and a static one of 8.74, with the lowest vibration at 39 cm⁻¹. That relaxation, and any run in PBEsol with phonons or Berry phases, count in this record's times, but not in its values.", "The remaining notes are on the crystal's structure and ground state.", "The magnetic order is undecided, since the lowest states are too close to rank with confidence.", "Without a U, the gap in r²SCAN of a compound with moments on an open d shell can be several times too narrow."]}, "run_times": {"this_property": ["r²SCAN finite-difference Γ-point phonons with their ground state (14 atoms, 96 k-points, spin-polarised): 2.6 min on 16 vCPUs (AMD EPYC).", "r²SCAN single point with Berry-phase polarisation, 13 runs (14 atoms, 6×6×6 k-mesh, spin-polarised): 23 s to 2.1 min each on 16 vCPUs, summing to 8.9 min.", "HSE06 single point (14 atoms, 36 k-points, spin-polarised): 25 s on 16 vCPUs (AMD EPYC).", "HSE06 DFPT permittivity and Born charges with their ground state (14 atoms, 36 k-points, further k-points of its own for the field's response, spin-polarised): 6.2 min on 32 vCPUs (Intel Xeon).", "PBEsol+U single point, 5 runs (14 atoms, spin-polarised): from 8 s (16 k-points, light settings) to 24 s (128 k-points) on 4 vCPUs (AMD EPYC), summing to 68 s.", "PBEsol+U search for the lowest filling of the orbitals, 2 runs (14 atoms, 15 k-points, spin-polarised, light settings): 7 to 52 s each on 4 vCPUs (AMD EPYC).", "PBEsol+U relaxation (14 atoms, 36 k-points, spin-polarised, 7 steps): 29 s on 4 vCPUs (AMD EPYC).", "PBEsol+U single point with band energies, 3 runs (14 atoms, 128 k-points, spin-polarised): from 15 s (bands at 64 k-points) to 18 s (bands at 42 k-points) on 16 vCPUs (AMD EPYC), summing to 50 s.", "PBEsol+U single point with band energies (14 atoms, 128 k-points, bands at 9 k-points, spin-polarised): 35 s on 4 vCPUs (AMD EPYC).", "PBEsol+U DFPT Γ-point phonons, permittivity and Born charges with their ground state (14 atoms, 75 k-points, further k-points of its own for the field's response, spin-polarised): 67 s on 16 vCPUs (AMD EPYC).", "Together these used 7.2 vCPU-hours."]}}